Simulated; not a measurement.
{"formula": "CsDyCdTe3", "space_group": "Cmcm", "property": "electronic permittivity and Born charges", "method": {"name": "HSE06 perturbation theory, with the ions held, on the structure from r²SCAN+rVV10", "program": "our DFT code", "known_error": "In our tests of HSE06 on 19 crystals without moments, the electronic permittivity was typically 2% from the measured one, and at worst 35% too low, but no tested crystal had 4f in the core."}, "notes": ["The structure's stability wasn't tested in HSE06.", "The values leave out spin–orbit coupling.", "The remaining notes are on the crystal's structure and ground state.", "Dy is calculated as trivalent, with its 4f electrons held in the core, so their moment and levels are left out. Its PAW file is pslibrary's, regenerated with an added f projector that was set by agreement with VASP.", "The gap in r²SCAN+rVV10 is typically 20 to 30% too narrow, by our tests.", "With spin–orbit coupling a gap in r²SCAN+rVV10 is usually too narrow, so it needn't be nearer the real one than the gap without.", "The ground state's values with spin–orbit coupling are our DFT code's without it, plus the changes that VASP finds in r²SCAN, since our DFT code can't add it with our PAW files that hold 4f electrons in the core."], "caution": "Some of these results are doubtful; see the notes after them.", "values": {"electronic_permittivity": null, "refractive_index": null, "principal_refractive_indices": null, "birefringence": null, "reflectance_below_the_gap": null, "electronic_polarisability_Å3_per_formula_unit": null, "electronic_permittivity_tensor": null, "born_charges_e": null}, "structure": {"cell": {"a": 4.488, "b": 16.724, "c": 11.759}, "sites": [["Cs", "4c", 0, 0.2514, 0.25], ["Dy", "4a", 0, 0, 0], ["Cd", "4c", 0, 0.5412, 0.25], ["Te", "4c", 0, 0.9358, 0.25], ["Te", "8f", 0, 0.3753, 0.545]], "relaxed_in": "r²SCAN+rVV10", "starting_structure": "a calculated one from the Materials Project"}, "ground_state": {"method": "r²SCAN+rVV10", "program": "our DFT code", "energy_above_hull_meV_per_atom": 0, "magnetic_order_without_4f_moments": "none"}, "notes_on_the_results": {"notes": ["The field's first k-mesh was too coarse, so HSE06's response is from a finer one.", "The numbers that follow are only as calculated, and are too unsure to count as results. The response to a field didn't converge with the k-points of our usual mesh, nor with those of a finer one.", "Electronic permittivity ε∞, with the ions held: 6.39 along a, 4.76 along b and 6.62 along c, with a mean of 5.92. Well below the gap and above the vibrations, the mean gives a refractive index of 2.433, and the birefringence is 0.391.", "Born charges in e, as means over directions: Cs +1.46 (principal values +1.12, +1.33 and +1.92), Dy +3.53 (principal values +1.71, +4.37 and +4.51), Cd +1.56 (principal values +0.83, +1.88 and +1.97), Te1 −2.22 (principal values −3.22, −2.20 and −1.23), Te2 −2.16 (principal values −2.66, −2.22 and −1.61).", "The remaining notes are on the crystal's structure and ground state.", "The ground state's band edges weren't searched for again with spin–orbit coupling, so its gap with that may be too wide."]}, "run_times": {"this_property": ["Our DFT code, HSE06 single point (12 atoms, 12 k-points): 1.7 min on 16 vCPUs (AMD EPYC).", "Our DFT code, HSE06 DFPT permittivity and Born charges with their ground state, 2 runs (12 atoms): 14 min (12 k-points) and 5.9 h (60 k-points) on 32 vCPUs (AMD EPYC).", "Our DFT code, r²SCAN DFPT permittivity and Born charges with their ground state (12 atoms, 12 k-points): 5.7 min on 4 vCPUs (AMD EPYC).", "Our DFT code, r²SCAN DFPT permittivity and Born charges with their ground state, 2 runs (12 atoms): 4.0 min (60 k-points) and 7.1 min (48 k-points, 256-point k-mesh for the field's response in a reduced basis) on 16 vCPUs (AMD EPYC).", "Together these used 199 vCPU-hours."]}}